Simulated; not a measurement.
{"formula": "Na2W2O7", "space_group": "Cmce", "property": "the electronic and static permittivities, Born charges and optical vibrations at Γ", "method": {"name": "the dielectric response, starting from the crystal as relaxed in revPBE", "program": "our DFT code", "run_in": "revPBE", "as_run": ["Our DFT code calculated the response to a field and the vibrations at Γ by perturbation theory in revPBE, for the relaxed crystal."], "by_quantity": ["birefringence: revPBE, of the electrons alone, at long wavelengths; in size", "refractive index: revPBE, of the electrons alone, at long wavelengths"], "in_general": "Perturbation theory gives the electronic permittivity and, except in most magnets, the Born charges. Where it can't take the ground state's functional, another stands in. Harmonic vibrations give the ions' part. Against measurements, r²SCAN's electronic permittivity was typically 5% off (HSE06's 2%), at worst 31% high or 66% low, and the top frequency 3%. Across 120 crystals, r²SCAN's static permittivity was typically 4% off below 20, and 21% above. Our DFT code gives the electrons' response and force constants. A repeat uses VASP. Our own scripts take slopes where runs give only forces or Berry phases, impose symmetry and sum rules, find the modes, and apply Gonze and Lee's formulas."}, "notes": ["Our DFT code calculated the response to a field and the vibrations at Γ by perturbation theory in revPBE, for the relaxed crystal."], "structure": {"cell": {"a": 7.33, "b": 12.381, "c": 15.351}, "sites": [["Na", "8d", 0.2467, 0, 0], ["Na", "8f", 0, 0.1702, 0.3481], ["W", "8e", 0.25, 0.4123, 0.25], ["W", "8f", 0, 0.2453, 0.5871], ["O", "8f", 0, 0.1277, 0.0343], ["O", "8f", 0, 0.1245, 0.7787], ["O", "8f", 0, 0.1421, 0.5054], ["O", "16g", 0.2058, 0.0017, 0.3362], ["O", "16g", 0.2014, 0.2314, 0.6553]], "relaxed_in": "revPBE", "starting_structure": "a measured one from the Crystallography Open Database"}, "values": {"electronic_permittivity": 3.06, "static_permittivity": 10.1, "refractive_index": 1.748, "birefringence": 0.228, "lowest_optical_vibration_at_Γ_in_cm⁻¹": 33, "highest_vibration_at_Γ_without_the_longitudinal_shift_in_cm⁻¹": 939, "highest_vibration_at_Γ_with_the_longitudinal_shift_in_cm⁻¹": 941}, "notes_on_the_results": {"notes": ["Electronic permittivity ε∞, with the ions held: 3.50 along a, 2.70 along b and 2.96 along c, with a mean of 3.06. Well below the gap and above the vibrations, the mean gives a refractive index of 1.748, and the birefringence is 0.228.", "Born charges in e, as means over directions, with their range over an element's sites: Na +1.28 to +1.31, W +3.36 to +5.54, O −2.62 to −1.37.", "Static permittivity, with the ions free and the cell held: 14.1 along a, 7.12 along b and 9.07 along c, with a mean of 10.1. Of the 7.05 that the ions add to the mean, 1.14 comes from the vibration at 137 cm⁻¹ (kinetic energy 60% Na, 24% O and 16% W), 1.00 from that at 247 cm⁻¹ (89% O and 11% W) and 1.00 from that at 128 cm⁻¹ (70% Na, 18% O and 12% W). The lowest vibration that adds 0.1 or more is at 72 cm⁻¹ (69% W and 23% O), and adds 0.27. The polar vibrations' mean frequency, weighted by what each adds and taken over inverse squares, is 144 cm⁻¹.", "Optical vibrations at Γ, without the longitudinal shift, run from 33 to 939 cm⁻¹, and number 129. The lowest one's kinetic energy is 76% W and 20% O, and the highest one's 97% O. With the field that a long polar wave brings, the highest frequency in any direction is 941 cm⁻¹."]}, "run_times": {"this_calculation": ["Our DFT code, revPBE DFPT Γ-point phonons, permittivity and Born charges with their ground state (44 atoms, 16 k-points, further k-points of its own for the field's response): 2.6 min on 16 vCPUs (AMD EPYC)."]}}